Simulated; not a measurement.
{"formula": "La4VOSe6", "space_group": "P6_3mc", "property": "refractive index and optical absorption", "method": {"name": "r²SCAN by independent particles, moved to HSE06's gap, without excitons, local fields, phonons or spin–orbit coupling", "program": "dft", "known_error": "We have no test on magnets, and in our tests on 54 other crystals with direct gaps over 1.2 eV, it missed the refractive index measured below the gap by 3% on average."}, "notes": ["In a magnet one shift for all transitions is crude, and those within an ion's own shell, which colour many such crystals, are missing. Its magnetic order, with its orbitals, has less symmetry than the given structure, and so adds to any difference between polarisations. Domains, or warmth, would average that part out. r²SCAN misplaces the f levels of La, so the transitions from or to them are unreliable.", "The onsets share the error of HSE06's gap. In our tests on seven magnetic oxides of Ti or V, HSE06's gap was 0.9 to 2.2 eV wider than the measured one.", "The remaining notes are on the crystal's structure and ground state.", "r²SCAN can choose the wrong magnetic order, or give one to a crystal that really has none."], "caution": "The crystal's structure or ground state is in some doubt; see the notes after the results.", "values": {"refractive_index_at_long_wavelengths": 2.61, "electronic_permittivity": 6.81, "refractive_index_at_589_nm": 2.77, "refractive_index_at_589_nm_by_polarisation": {"across c": 2.75, "along c": 2.82}, "birefringence_at_long_wavelengths": 0.04, "birefringence_at_589_nm": 0.061, "abbe_number": 12, "onset_of_direct_absorption_at_1_per_μm_eV": 3.14, "onset_above_band_gap_eV": 0.22, "onset_of_direct_absorption_at_10_per_μm_eV": 3.24, "direct_absorption_at_589_nm_per_μm": 0, "efficiency_of_an_ideal_solar_cell_0.5_μm_thick_by_direct_absorption_percent": 3.3}, "structure": {"cell": {"a": 9.794, "c": 7.067}, "sites": [["La", "2b", "1/3", "2/3", 0], ["La", "6c", 0.1992, 0.8008, 0.4525], ["V", "2a", 0, 0, 0.3021], ["O", "2b", "1/3", "2/3", 0.335], ["Se", "6c", 0.1207, 0.8793, 0.0565], ["Se", "6c", 0.4704, 0.5296, 0.739]], "relaxed_in": "r²SCAN", "starting_structure": "a guess, made by putting other elements into another crystal's structure, and relaxing or resizing it with learned potentials"}, "ground_state": {"method": "r²SCAN", "program": "dft", "energy_above_hull_meV_per_atom": 0, "magnetic_order": "antiferromagnetic"}, "notes_on_the_results": {"notes": ["Every transition is moved up by 1.07 eV, which makes the least direct gap 2.92 eV, as in HSE06. That is also its band gap.", "The transition across r²SCAN's least direct gap is forbidden or nearly so: its Kane energy 2|p|²/m is under 0.01 eV. The first transition at that point whose mean Kane energy is 1 eV or more lies 1.40 eV higher.", "The polarisations' onsets lie close together: their spread, from where one reaches 1 per μm to where all do, is 0.03 eV.", "Up to 10 eV, the mean ε₂, smoothed by 0.1 eV, has a peak of 11 at 5.1 eV.", "Sunlight (AM1.5G) offers 2.3 mA/cm² above the band gap of 2.92 eV, of which a film 500 nm thick on a mirror, with no reflection at its front, absorbs 1.4. With only the radiative loss of a perfect absorber with that gap, a film's efficiency would be 3.3%.", "The remaining notes are on the crystal's structure and ground state.", "Without a U, the gap in r²SCAN of a compound with moments on an open d shell can be several times too narrow."]}, "run_times": {"this_property": ["HSE06 single point with band energies (48 atoms, 4 k-points, bands at 3 k-points, spin-polarised): 3.6 min on 32 vCPUs (Intel Xeon).", "r²SCAN single point with independent-particle optics (48 atoms, 36 k-points, 18-point k-mesh for the optics, 743 bands, k·p interpolation between the k-points, spin-polarised): 8.5 min on 16 vCPUs (AMD EPYC).", "r²SCAN single point with independent-particle optics (48 atoms, 36 k-points, 1 k-point for the optics, 294 empty bands, spin-polarised): 11 min on 16 vCPUs (AMD EPYC).", "Together these used 7.0 vCPU-hours."]}}